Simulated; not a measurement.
{"formula": "RbTlPaCl6", "space_group": "P-31c", "property": "relaxed structure and formation energy", "method": {"name": "r²SCAN+rVV10", "program": "dft", "known_error": "On compounds of Pa to Cm in our tests, with or without rVV10, it missed over 50 measured formation enthalpies by 0.07 to 0.08 eV per atom and 147 volumes by 2.2% on average. Its competing phases and elements may have used any of our builds. Put on one zero, their energies agreed within 0.13 meV per atom in nine of ten, but about one magnetic run in fifty ended in another state."}, "notes": ["A learned potential took the relaxation's first steps, and DFT finished it. No distortion of lower symmetry was looked for, except any that an order of spins or orbitals brings, so the crystal may be unstable against one.", "The values with spin–orbit coupling rest on a further run, with no atom moved and the spins started along c. All the others leave it out. With Pa to Cm we haven't tested the coupling's effect on the formation energy against measurement, and it can differ much between functionals and between programs.", "The hull is built from a list of measured and predicted phases of these elements, in the same method. Most of those were relaxed by a learned potential and then loosely by DFT, which in a few left the potential's cell as it was.", "In our tests the cohesive energies of Th to Cm missed by up to 1 eV per atom.", "Without spin–orbit coupling, which lowers free atoms of Tl, Pb, Bi and Po, the cohesive energy is too high.", "The formation energy is relative to bcc Rb, hcp Tl, tetragonal Pa and Cl₂ molecules.", "Our list of phases has no other structure of this formula, so none was compared.", "Few compounds of Pa have been made, so a missing competing phase is likelier than usual.", "A partly filled 5f shell has several states in r²SCAN, and a calculation can end in one that is up to 0.1 eV per atom above the lowest, with another gap and another ranking of the magnetic orders.", "The moments on protactinium are the spins alone, without the orbital moment, which opposes the spin and is usually as large or larger. The real moments on protactinium, and their order, may be quite different, or they may vanish.", "Protactinium has no stable isotope, so this crystal is radioactive.", "With spin–orbit coupling a gap in r²SCAN+rVV10 is usually too narrow, so it needn't be nearer the real one than the gap without.", "r²SCAN+rVV10 can choose the wrong magnetic order, or give one to a crystal that really has none."], "caution": "Some of these results are doubtful; see the notes after them.", "structure": {"cell": {"a": 7.945, "c": 11.393}, "sites": [["Rb", "2c", "1/3", "2/3", 0.25], ["Tl", "2b", 0, 0, 0], ["Pa", "2d", "2/3", "1/3", 0.25], ["Cl", "12i", 0.059, 0.388, 0.6197]], "relaxed_in": "r²SCAN+rVV10", "before_relaxation": {"source": "a calculated one from the Alexandria database", "space_group": "P-31c", "cell": {"a": 7.993, "c": 12.433}, "sites": [["Rb", "2c", "1/3", "2/3", 0.25], ["Tl", "2b", 0, 0, 0], ["Pa", "2d", "2/3", "1/3", 0.25], ["Cl", "12i", 0.0621, 0.3897, 0.6285]]}}, "values": {"formation_energy_eV_per_atom": -2.064, "energy_above_hull_meV_per_atom": 43, "cohesive_energy_eV_per_atom": 4.05, "band_gap_eV": 1.29, "gap_is_direct": true, "least_direct_gap_eV": 1.29, "density_g_per_cm3": 3.91, "volume_Å3_per_atom": 34.6, "magnetic_order": "ferromagnetic", "kind_of_order_is_decided_in_this_method": false, "net_moment_μB_per_formula_unit": 1.0, "formation_energy_with_spin_orbit_eV_per_atom": -2.041, "band_gap_with_spin_orbit_eV": 0.99, "dimensions_of_bonding": 3, "is_polar": false, "nearest_neighbours_Å": {"Pa–Cl": 2.65, "Tl–Cl": 3.18, "Rb–Cl": 3.28}, "neighbours": {"Rb": "6 Cl at 3.28 Å", "Tl": "6 Cl at 3.18 Å [TlCl₆ octahedron, angles 77 to 103°]", "Pa": "6 Cl at 2.65 Å [PaCl₆ octahedron]", "Cl": "1 Pa at 2.65 Å, 1 Tl at 3.18 Å and 1 Rb at 3.28 Å"}, "lowest_mixture_of_other_formulas": [{"formula": "Rb2PaCl6", "space_group": "P6_3mc", "share_of_atoms": 0.5, "formation_energy_eV_per_atom": -2.368, "structure_is_by_analogy": true}, {"formula": "Tl2PaCl6", "space_group": "P2_1/c", "share_of_atoms": 0.5, "formation_energy_eV_per_atom": -1.845, "structure_is_from": "Alexandria"}], "energy_above_that_mixture_meV_per_atom": 43}, "notes_on_the_results": {"notes": ["Through its 6 Cl, Tl shares corners with 6 Pa. Through its 6 Cl, Pa shares corners with 6 Tl. That count leaves out Rb.", "The magnetic order is undecided, since the lowest states are too close to rank with confidence. The spins lie 7.3 Å or more apart and hardly couple, so they would be paramagnetic at all but the lowest temperatures.", "The band gap is direct, at M. Both edges of the gap belong to the majority spin. The valence bands are as high at Γ, to within 0.01 eV. r²SCAN puts the filled 5f levels of protactinium too high and the empty ones too low, so the real gap may be much wider than r²SCAN's, as it was by 1.5 to 2 eV in our tests of three dioxides."]}, "run_times": {"relaxation_and_ground_state": ["The learned potential PET-MAD, first guess at the structure, which DFT may not use (18 atoms): 11 s on 4 vCPUs (AMD EPYC).", "r²SCAN+rVV10 single point, 4 runs (18 atoms, 18 k-points): from 17 s (light settings) to 38 s (spin-polarised, light settings) on 4 vCPUs (Intel Xeon), summing to 2.0 min.", "r²SCAN+rVV10 single point, 7 runs (spin-polarised, light settings): from 10 s (18 atoms, 48 k-points) to 39 s (36 atoms, 16 k-points) on 16 vCPUs (Intel Xeon), summing to 2.8 min.", "r²SCAN+rVV10 relaxation, 3 runs (18 atoms, spin-polarised): from 20 s to 38 s (both of those: 81 k-points, 2 steps) on 16 vCPUs (Intel Xeon), summing to 87 s.", "r²SCAN+rVV10 single point with band energies, 3 runs (18 atoms, spin-polarised): from 14 s (12 k-points, bands at 11 k-points) to 27 s (81 k-points, bands at 33 k-points) on 16 vCPUs (Intel Xeon), summing to 62 s.", "r²SCAN+rVV10+SOC single point with band energies, 2 runs (18 atoms, 12 k-points): 34 s (bands at 11 k-points) and 75 s (with a search for the band edges over many further k-points) on 16 vCPUs (Intel Xeon).", "Together these used 2.0 vCPU-hours."]}}